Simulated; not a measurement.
{"formula": "Tl2S", "space_group": "R3", "property": "relaxed structure and ground state", "method": {"name": "optB88-vdW", "program": "VASP 6.6.1", "in_general": "The crystal is relaxed with density functional theory in VASP, a plane-wave PAW code, using optB88-vdW, a nonlocal van der Waals functional, with spin. DFT starts from a learned potential's guess (PET-MAD or PET-OMat) where that lies near the starting structure, and from the starting structure too where the guess goes far. A few collinear magnetic orders are tried wherever a moment survives, and the relaxation keeps the starting symmetry unless such an order lowers it. All this is at 0 K, for perfectly ordered crystals, without zero-point energy, spin–orbit coupling or a Hubbard U. VASP gives the energies, forces and stresses, and our own optimiser moves the atoms and the cell, with the stress corrected for the finite cutoff.", "caveats": ["Spin–orbit coupling, which is left out, may narrow or close this gap. In our tests on 202 insulators with thallium, pooled over methods from PBE and r²SCAN to hybrids and G₀W₀, it took 0.15 eV off the gap in the median, and up to 1.0."]}, "caution": "Some of these results are doubtful; see the notes after them.", "values": {"volume_Å3_per_atom": 30.63, "density_g_per_cm3": 7.97, "formation_energy_eV_per_atom": -0.394, "band_gap_eV": 0.9, "least_direct_gap_eV": 1.05, "magnetic_order": "none"}, "structure": {"cell": {"a": 12.505, "c": 18.317}, "sites": [["Tl", "9b", 0.0832, 0.871, 0], ["Tl", "9b", 0.0982, 0.5669, 0.9878], ["Tl", "9b", 0.1012, 0.5712, 0.3216], ["Tl", "9b", 0.1992, 0.4334, 0.8474], ["Tl", "9b", 0.213, 0.0839, 0.8364], ["Tl", "9b", 0.2104, 0.0848, 0.5012], ["S", "3a", 0, 0, 0.102], ["S", "3a", 0, 0, 0.3972], ["S", "3a", 0, 0, 0.7353], ["S", "9b", 0.0013, 0.6631, 0.1079], ["S", "9b", 0.0038, 0.3378, 0.7283]], "relaxed_in": "optB88-vdW", "starting_structure": "a measured one from the Crystallography Open Database", "before_relaxation": {"space_group": "R3", "cell": {"a": 12.15, "c": 18.19}, "sites": [["Tl", "9b", 0.0773, 0.8743, 0], ["Tl", "9b", 0.0935, 0.562, 0.9812], ["Tl", "9b", 0.0948, 0.5679, 0.3122], ["Tl", "9b", 0.1986, 0.426, 0.8494], ["Tl", "9b", 0.2045, 0.0791, 0.8298], ["Tl", "9b", 0.2066, 0.0821, 0.496], ["S", "3a", 0, 0, 0.1146], ["S", "3a", 0, 0, 0.3859], ["S", "3a", 0, 0, 0.7187], ["S", "9b", 0.0025, 0.663, 0.105], ["S", "9b", 0.0099, 0.3425, 0.7248]]}}, "measured": ["Measured at an unlisted temperature: a = 12.150 Å and c = 18.190 Å (Giester et al., Journal of Solid State Chemistry, 2002; COD 9012277). The relaxed volume is 6.7% larger. In the measured cell, the relaxed fractional coordinates put the farthest atom 0.30 Å from its measured place."], "notes_on_the_results": {"notes": ["Relaxed Tl₂S: space group R3, 27 atoms in the primitive cell, 30.63 Å³ per atom, 7.97 g/cm³", "Neighbours: Tl1, Tl2 and Tl4 have 3 S at 2.89 to 3.04 Å and 4 Tl at 3.62 to 3.79 Å. Tl3 and Tl5 have 3 S at 2.89 to 3.07 Å and 5 Tl at 3.68 to 3.88 Å. Tl6 has 3 S (1 at 2.89 and 2 at 2.98 Å) and 3 Tl (1 at 3.70, 1 at 3.72 and 1 at 3.73 Å). S1, S2, S3, S4 and S5 have 6 Tl at 2.89 to 3.07 Å [STl₆ octahedron, angles 74 to 107°].", "The strongest bonds, judged by their lengths, form layers, and the shortest contact between those is Tl–Tl at 3.62 Å.", "DFT ends in this structure from a learned potential's guess. From the starting structure it ends in a similar one, which isn't clearly lower.", "Formation energy: −0.394 eV per atom, from hcp Tl (space group P6_3/mmc) and orthorhombic S₈ (space group Fddd).", "Magnetism: no moments survive from a start with parallel spins.", "Band gap (optB88-vdW): 0.90 eV, indirect, from Γ to the zone-boundary point k = (0, 0.5, 1). The least direct gap is 1.05 eV, at a point near k = (0.06, 0.18, 0.44). Spin–orbit coupling, which is left out, may narrow or close this gap. In our tests on 202 insulators with thallium, pooled over methods from PBE and r²SCAN to hybrids and G₀W₀, it took 0.15 eV off the gap in the median, and up to 1.0. Here k is in the reciprocal axes of the conventional cell."]}, "run_times": {"this_calculation": ["The learned potential PET-MAD, first guess at the structure, which DFT may not use (27 atoms): 13 s on 4 vCPUs (AMD EPYC).", "VASP, optB88-vdW single point, 2 runs (27 atoms, 9 k-points, spin-polarised, light settings): 1.7 to 1.9 min each on 32 vCPUs.", "The learned potential PET-OMat, finite-difference Hessian to precondition DFT's relaxation, 5 runs (27 atoms): 15 to 20 s each on 4 vCPUs (AMD EPYC), summing to 86 s.", "VASP, optB88-vdW relaxation, 5 runs (27 atoms): from 6.8 min (9 k-points, 5 steps) to 13 min (9 k-points, 10 steps) on 32 vCPUs (Intel Xeon), summing to 44 min.", "VASP, optB88-vdW single point with band energies (27 atoms, 32 k-points, bands at 161 k-points): 29 min on 32 vCPUs (Intel Xeon).", "Together these used 41 vCPU-hours."]}}